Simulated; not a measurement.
{"formula": "Rb2TiSi3O9", "space_group": "P6_3/m", "property": "surface energy and band edges", "of": {"face": "(1 0 -1 1)", "terminations": ["Rb, with 3 O at 0.30 Å beneath it as cut", "O, with SiO3 at 0.56 Å beneath it as cut"]}, "method": {"name": "r²SCAN on a slab", "program": "dft"}, "notes": ["The cut breaks 19.9 Rb–O (2.94 to 3.44 Å), 3.7 Si–O (1.60 to 1.66 Å) and 2.5 Ti–O (1.95 Å) bonds per nm², for the two new faces together.", "The slab's two sides differ, so its energy and stress are their means, and any pair of numbers is in the order of the terminations.", "The slab is bare and stoichiometric. A learned potential (PET-OMat) chose its cut.", "The remaining notes are on the crystal's structure and ground state.", "In a wide-gap oxide of Ti, V, Nb, Ta, Mo or W, the gap in r²SCAN is typically 0 to 15% below the measured edge of absorption, by our tests."], "caution": "Some of these results are doubtful; see the notes after them.", "structure": {"cell": {"a": 6.905, "c": 9.99}, "sites": [["Rb", "4f", "1/3", "2/3", 0.0586], ["Ti", "2b", 0, 0, 0], ["Si", "6h", 0.3783, 0.1371, 0.25], ["O", "6h", 0.4962, 0.4117, 0.25], ["O", "12i", 0.0344, 0.788, 0.613]], "relaxed_in": "r²SCAN", "starting_structure": "a measured one from the Crystallography Open Database", "slab": {"atoms": 90, "thickness_A": 15.4, "surface_cell": {"a": 6.91, "b": 12.14, "gamma": 73.5}}}, "values": {"mean_surface_energy_J_per_m2": null, "ionisation_energy_eV": null, "electron_affinity_eV": null}, "ground_state": {"method": "r²SCAN", "program": "dft", "energy_above_hull_meV_per_atom": 0, "magnetic_order": "none"}, "notes_on_the_results": {"notes": ["As cut, the slab has an electric field inside, from a polar cut or from charge that passes between its sides, and it wasn't relaxed. Another termination of this face needn't have one. Such a field tilts a slab's levels, and makes its energy depend on its thickness. So its figures are unreliable, and none is given as a value."], "on_the_method": {"known_error": "None applies, since it gives no value."}}, "run_times": {"this_property": ["The learned potential PET-OMat, first guess at the structure, which DFT may not use (30 atoms): 20 s on 4 vCPUs (AMD EPYC).", "The learned potential PET-OMat, screening and relaxations of candidate slabs, 5 runs: from 3.3 min (at most 128 atoms, 1 face) to 15 min (at most 128 atoms, 9 faces) on 16 vCPUs, summing to 41 min.", "r²SCAN relaxation in a fixed cell (60 atoms, 6 k-points, cell with vacuum, 6 steps): 52 s on 4 vCPUs (Intel Xeon 6975P-C).", "r²SCAN relaxation in a fixed cell, 7 runs (cell with vacuum): from 46 s (90 atoms, 4 k-points, 8 steps) to 5.9 min (90 atoms, 6 k-points, 24 steps) on 16 vCPUs, summing to 17 min.", "r²SCAN single point, 7 runs: from 25 s (30 atoms, 30 k-points) to 82 s (60 atoms, 20 k-points) on 4 vCPUs, summing to 4.5 min.", "r²SCAN single point, 15 runs: from 11 s (60 atoms, 4 k-points, cell with vacuum) to 11 min (180 atoms, 20 k-points, cell with vacuum) on 16 vCPUs, summing to 35 min.", "r²SCAN single point with band energies, 4 runs (cell with vacuum): from 69 s (90 atoms, 9 k-points, bands at 14 k-points) to 4.9 min (150 atoms, 6 k-points, bands at 12 k-points) on 16 vCPUs, summing to 11 min.", "r²SCAN single point with band energies, 2 runs (30 atoms, bands at 1 k-point): 19 s (18 k-points) and 20 s (3×3×3 k-mesh) on 4 vCPUs (Intel Xeon).", "HSE06 single point with band energies (30 atoms, 18 k-points, bands at 1 k-point): 38 s on 16 vCPUs (Intel Xeon).", "HSE06 single point, 2 runs (cell with vacuum): 44 s (60 atoms, 4 k-points) and 2.7 min (90 atoms, 2 k-points) on 16 vCPUs.", "Together these used 29 vCPU-hours.", "These runs were for 6 cuts of its faces together."]}}